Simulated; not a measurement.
{"formula": "Ni2Pd8Ag", "space_group": "C2/m", "property": "Bader charges", "method": {"name": "r²SCAN, with Bader's analysis of the density", "program": "our DFT code", "known_error": "In our tests on over 100 crystals, our DFT code's and VASP's mean charges of an element differed by 0.01 e in the median, and by about 0.3 e at most, in perchlorates, where our DFT code's match a calculation with all the electrons."}, "notes": ["Sites are numbered by element in the order of the structure's list, and are given only where an element's atoms differ by 0.05 e or more.", "A Bader charge is not an oxidation state: in a salt it's usually smaller, and in an alloy it also counts how the atoms share the space.", "Our own script averages the atoms' charges, and gives any maximum of the density on a bond between two like atoms of a non-metal or metalloid to those atoms.", "Electrons between the atoms, as in an electride, count as an atom's unless the density has a maximum there.", "The remaining notes are on the crystal's structure and ground state.", "r²SCAN can give a metal moments that are too large, or that the real one lacks, and can choose the wrong order."], "structure": {"cell": {"a": 13.908, "b": 3.886, "c": 6.184, "beta": 106.86}, "sites": [["Ni", "4i", 0.2722, 0, 0.3592], ["Pd", "4i", 0.099, 0, 0.4661], ["Pd", "4i", 0.1838, 0, 0.9194], ["Pd", "4i", 0.3543, 0, 0.7941], ["Pd", "4i", 0.452, 0, 0.2747], ["Ag", "2a", 0, 0, 0]], "relaxed_in": "r²SCAN", "starting_structure": "a calculated one from the Alexandria database"}, "values": {"mean_charges_e": {"Ni": 0.41, "Pd": -0.12, "Ag": 0.13}, "charges_of_unlike_sites_e": {"Pd1": -0.13, "Pd2": -0.11, "Pd3": -0.15, "Pd4": -0.09}, "mean_basin_volumes_Å3": {"Ni": 11.0, "Pd": 15.4, "Ag": 14.9}}, "ground_state": {"method": "r²SCAN", "program": "our DFT code", "energy_above_hull_meV_per_atom": 23, "magnetic_order": "ferromagnetic"}, "run_times": {"this_property": ["Our DFT code, r²SCAN single point with Bader charges (11 atoms, 640 k-points, spin-polarised): 96 s on 16 vCPUs (AMD EPYC)."]}}